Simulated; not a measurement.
{"formula": "Ta2Fe3Si", "space_group": "P6_3/mmc", "property": "magnetic ground state among collinear orders", "method": {"name": "r²SCAN", "program": "dft", "known_error": "On metals of V to Ni other than oxides and halides in our tests, it told rightly whether a magnet has a net moment or is an antiferromagnet in 82 of 96, made strong magnets' net moments 14% too large on average, and gave moments to 13 of 22 that have no magnetic order. Its competing phases and elements may have used any of our builds. Put on one zero, their energies agreed within 0.13 meV per atom in nine of ten, but about one magnetic run in fifty ended in another state."}, "notes": ["The moments are spins alone, and a site's is that within a sphere whose radius is about 0.4 of its atom's shortest bond.", "The values with spin–orbit coupling rest on a further run, with no atom moved and the spins started along c. All the others leave it out.", "Plain r²SCAN's moments in the antiferromagnetic metals that we tested were about right where the measured ones are large, but 1 to 2 μB too high where those are about 2 μB or less. Plain r²SCAN also gives moments, small or large, to many metals that have no magnetic order."], "caution": "Some of these results are doubtful; see the notes after them.", "values": {"magnetic_order": "antiferromagnetic", "kind_of_order_is_decided_in_this_method": true, "net_moment_μB_per_formula_unit": 0.0, "site_moments_μB": {"Ta": [0.1, -0.1], "Fe": [2.13, -2.13]}, "with_spin_orbit": {"sizes_of_spin_moments_μB": {"Fe": 2.12}}, "without_it_on_the_same_k_points": {"sizes_of_spin_moments_μB": {"Fe": 2.12}}, "list_of_orders": [{"order": "the ground state's order (spins opposed in none of the Fe–Fe pairs at 2.36 Å, none at 2.46 Å, none at 4.17 Å and all at 4.20 Å)", "energy_meV_per_magnetic_atom": -16.6}, {"order": "spins opposed in none of the Fe–Fe pairs at 2.36 Å, none at 2.46 Å, none at 4.17 Å and half at 4.20 Å", "energy_meV_per_magnetic_atom": -3.5}, {"order": "parallel spins", "energy_meV_per_magnetic_atom": 0}, {"order": "spins opposed in none of the Fe–Fe pairs at 2.36 Å, 2/3 at 2.46 Å, 2/3 at 4.17 Å and 2/3 at 4.20 Å", "energy_meV_per_magnetic_atom": 87}]}, "structure": {"cell": {"a": 4.802, "c": 7.917}, "sites": [["Ta", "4f", "1/3", "2/3", 0.0625], ["Fe", "6h", 0.8298, 0.6596, 0.25], ["Si", "2a", 0, 0, 0]], "relaxed_in": "r²SCAN", "starting_structure": "a calculated one from the Open Quantum Materials Database"}, "ground_state": {"method": "r²SCAN", "program": "dft", "energy_above_hull_meV_per_atom": 0}, "notes_on_the_results": {"notes": ["By their coarse meshes of k-points, the list's energies can be several meV off.", "Spins are parallel out to 4.16 Å, and opposed in all of the Fe–Fe pairs at 4.20 Å and in 2/5 at 4.81 Å. The spins form alternating (001) layers, 4.0 Å apart.", "This is the lowest state found from 19 collinear starts. The list's distances and energies, per Fe, are from rougher runs with fewer k-points, on the structure relaxed from parallel spins. With the two compared states relaxed and with the full k-points, this state lies 16.6 meV per Fe below parallel spins. The list leaves out further states, from +104 up."]}}